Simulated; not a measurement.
{"formula": "Bi2Te2Se", "space_group": "R-3m", "property": "core-level shift in X-ray photoemission", "of": {"line": "Te 3d", "reference": "NiTe₂, in space group 164"}, "method": {"name": "r²SCAN without spin–orbit coupling, with a core electron taken out of one atom in a supercell of 80 atoms, and the valence electrons relaxed (ΔSCF). Our own script subtracts the reference crystal's result", "program": "VASP 6.6.1, with our DFT code and pydefect 0.10.1 for a charged supercell's images", "known_error": "In our tests on 31 lines of mostly covalent crystals with a gap and no oxygen or halogen, it missed the measured shifts by 0.3 eV on average, usually too high, and by about 0.9 in diamond, AlN and ZnS, while in ionic oxides most shifts were about 1 eV too high."}, "notes": ["The hole leaves the supercell charged. The screening part includes a correction of +0.08 eV for its periodic images, with the electrons' permittivity of 14.4 to 22.7 that our DFT code gives in r²SCAN.", "Counted from the valence band's top, as the known error's measurements of such crystals are too, a shift tells as much of that top as of the atom's charge. Counted from the Fermi level, as most spectra are, the line would lie higher by up to that top's real distance from the conduction band. The top is r²SCAN's, whose error differs between kinds of state, so a small shift between two crystals with unlike tops may be the functional's.", "If the valence band's top is mainly of the p states of Te, spin–orbit coupling would raise it, and the shift with it, by tenths of an eV.", "A positive shift is a higher binding energy than the reference's. The initial-state part is from the level's depth in the ground state, and the screening part is positive where the hole is screened less well than in the reference. Satellites, vibrations and surfaces are left out.", "The level's depth is from the crystal's own cell, and the screening part from two runs of the supercell with the same settings, with the hole and without. There the hole's atom is a species of its own, and the others may have softer PAW files.", "The reference was calculated at its measured structure.", "The remaining notes are on the crystal's structure and ground state.", "The ground state's two gaps alone don't show whether spin–orbit coupling has inverted the bands.", "Without spin–orbit coupling, the gap in r²SCAN+rVV10 of a compound of Pb, Bi or Po can be far wider than the real one, as it is in PbTe and Bi₂Te₃.", "With spin–orbit coupling a gap in r²SCAN+rVV10 is usually too narrow, unless the bands are inverted, so it needn't be nearer the real one than the gap without."], "values": {"binding_energy_from_the_valence_band_top_eV": 572.1, "binding_energy_shift_eV": -0.52, "initial_state_part_eV": -0.92, "screening_part_eV": 0.4, "counted_from": "the valence band's top", "reference_counted_from": "the Fermi level"}, "structure": {"cell": {"a": 4.302, "c": 30.935}, "sites": [["Bi", "6c", 0, 0, 0.3931], ["Te", "6c", 0, 0, 0.2168], ["Se", "3a", 0, 0, 0]], "relaxed_in": "r²SCAN+rVV10", "starting_structure": "a calculated one from the Materials Project"}, "ground_state": {"method": "r²SCAN+rVV10", "program": "our DFT code", "energy_above_hull_meV_per_atom": 0, "magnetic_order": "none"}, "run_times": {"this_property": ["Our DFT code, r²SCAN DFPT permittivity and Born charges with their ground state (5 atoms, 242 k-points, 4,840-point k-mesh for the field's response in a reduced basis): 7.0 min on 32 vCPUs (AMD EPYC).", "pydefect, image-charge correction: 2 s on 4 vCPUs (Intel Xeon).", "Its runs, timed or not, include those on its reference."]}}